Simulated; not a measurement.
{"formula": "CuGa2AsTe2", "space_group": "I-4m2", "property": "point defect", "of": {"defect": "V on Cu's site"}, "method": {"name": "HSE06 supercell at one k-point, with the atoms held where r²SCAN+rVV10 left them after a search in PBEsol, and corrected for its size", "program": "VASP 6.6.1, with our DFT code for the band gap and the permittivities, and pydefect 0.10.1 for the correction", "known_error": "Twelve levels of V to Ni in five semiconductors, none an oxide or halide, lay 0.2 eV too near the valence band on average and up to 0.75."}, "notes": ["Where V has a partly filled d or f shell, its levels are less sure, since its structures and spins come from semilocal functionals, and a hybrid too can misplace such a shell.", "Only the nearest neighbours are listed, so longer bonds may be left out.", "The remaining notes are on the crystal's structure and ground state.", "The ground state's two gaps alone don't show whether spin–orbit coupling has inverted the bands.", "r²SCAN+rVV10 puts Cu's and Ag's filled d levels too high, so such a compound's gap is typically 0.6 to 1.1 eV too narrow, and can close.", "With spin–orbit coupling a gap in r²SCAN+rVV10 is usually too narrow, unless the bands are inverted, so it needn't be nearer the real one than the gap without."], "caution": "Some of these results are doubtful; see the notes after them.", "structure": {"cell": {"a": 4.141, "c": 17.755}, "sites": [["Cu", "2a", 0, 0, 0], ["Ga", "4e", 0, 0, 0.3266], ["As", "2c", 0, 0.5, 0.25], ["Te", "4f", 0, 0.5, 0.582]], "relaxed_in": "r²SCAN+rVV10", "starting_structure": "a calculated one, made by putting other elements into a structure from the Materials Project or the Crystallography Open Database and relaxing it with the learned potential PET-OMat"}, "values": {"host_band_gap_eV": 0.94, "stable_charges": [1, 0], "further_charges_may_be_stable": true, "transition_levels": [{"charges": "+1/0", "above_valence_band_eV": null, "below_conduction_band_eV": null}]}, "ground_state": {"method": "r²SCAN+rVV10", "program": "our DFT code", "energy_above_hull_meV_per_atom": 17, "magnetic_order": "none"}, "notes_on_the_results": {"notes": ["Charges from +4 to −4 were calculated, in a supercell of 54 atoms whose images lie 12.4 Å apart. There, at one mean-value k-point, away from Γ, VASP relaxed 52 defect structures with PBEsol, and then, with r²SCAN+rVV10, the best at each charge that the defect held. A relaxation stops, often at its first step in the second functional, once it is predicted to gain under 4 meV more in the first or 8 meV in the second, and that gain is counted. One that runs out of steps may have up to 50 meV left. The size correction (after Kumagai and Oba) uses a static permittivity of 12.3 to 12.5 by axis, from our DFT code's perturbation theory with r²SCAN. That functional gives this crystal a direct gap of only 0.42 eV, so the permittivity is a rough one, from a coarse k-mesh that avoids the points of high symmetry.", "VASP then ran HSE06 on four of the defect's structures and on the perfect cell, with the atoms held. Those are the states that were stable in r²SCAN or might become so, with any other spin that lay lowest in PBEsol but that neither of the two could hold, and the hybrid hasn't tested any other charge. The valence-band top is the perfect cell's highest level, moved by r²SCAN's step from its k-point to the true top, and the gap of 0.9 eV is HSE06's by our DFT code. These values leave out spin–orbit coupling, which narrows the ground state's gap by 0.15 eV.", "As the Fermi level rises through the gap, the defect's charge goes from +1 to 0. (+1/0) isn't settled: at a charge of 0, a further electron may well be held like the one before it, but this method can't show by how much. It isn't known whether the defect can turn negative.", "Counting from the valence-band top, the study from r²SCAN+rVV10's energies, in the same gap, has (+1/0) not settled.", "At a charge of +1, with three unpaired electrons and 91% of the atoms' spin on one V, it has 4 Te at 2.65 to 2.69 Å, where Cu had 4 Te at 2.53 Å.", "These further numbers aren't settled. By HSE06's own states, at +2, +1, 0 and −1, (+1/0) lies 0.18 eV inside the conduction band."]}, "run_times": {"this_property": ["Our DFT code, r²SCAN single point, 2 runs (6 atoms): 8 s (64 k-points) and 9 s (243 k-points) on 4 vCPUs (AMD EPYC).", "Our DFT code, r²SCAN single point with band energies, 3 runs (6 atoms): from 9 s (147 k-points, bands at 4 k-points) to 16 s (144 k-points, bands at 87 k-points) on 4 vCPUs (AMD EPYC), summing to 38 s.", "Our DFT code, HSE06 single point with band energies (6 atoms, 147 k-points, bands at 4 k-points): 87 s on 16 vCPUs (AMD EPYC).", "Our DFT code, HSE06 single point (6 atoms, 147 k-points): 37 s on 16 vCPUs (AMD EPYC).", "Our DFT code, r²SCAN DFPT permittivity and Born charges with their ground state (6 atoms, 64 k-points): 4.2 min on 4 vCPUs (AMD EPYC).", "Our DFT code, r²SCAN DFPT Γ-point phonons with their ground state (6 atoms, 64 k-points): 18 min on 4 vCPUs (AMD EPYC).", "pydefect, finite-size charge corrections, 58 runs: 2 to 4 s each on 4 vCPUs, summing to 2.1 min.", "Its runs, timed or not, include those on the perfect crystal, and the semilocal search for the defect's structures."]}}